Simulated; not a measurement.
{"formula": "C6H16Br4N2Pb", "space_group": "P2_1/c", "property": "relaxed structure and formation energy", "method": {"name": "r²SCAN+rVV10", "program": "our DFT code", "known_error": "On molecular and organic crystals with hydrogen in our tests, none with a Hubbard U, it put 14 formation energies 0.1 eV per atom below their measured enthalpies, and made volumes 5% too small, on average. Its competing phases and elements may have used any of our builds. Put on one zero, their energies agreed within 0.13 meV per atom in nine of ten, but about one magnetic run in fifty ended in another state."}, "notes": ["The values with spin–orbit coupling rest on a further run, with no atom moved. All the others leave it out. In our tests on six compounds, our DFT code and VASP differed by 0.01 eV per atom on average in the coupling's effect on the formation energy.", "The hull is built from a list of measured and predicted phases of these elements, in the same method. Most of those were relaxed by a learned potential and then loosely by DFT, which in a few left the potential's cell as it was.", "Without spin–orbit coupling, which lowers free atoms of Tl, Pb, Bi and Po, the cohesive energy is too high.", "The formation energy leaves out zero-point energy, which matters with so much hydrogen, and in our tests those of compounds rich in N–H bonds lay 0.06 to 0.19 eV per atom below their measured enthalpies.", "An organic compound can lie far above the hull and still keep, since its bonds change only over high barriers.", "The groups are judged by their atoms' distances, and leave out bonds to metals.", "A label such as H1 counts that element's sites, in the structure's order.", "The formation energy is relative to N₂ molecules, H₂ molecules, fcc Pb, graphite and solid Br₂.", "Our list of phases has no other structure of this formula, so none was compared.", "Without spin–orbit coupling, the gap in r²SCAN+rVV10 of a halide of Tl or Pb is typically about 10% too narrow.", "With spin–orbit coupling a gap in r²SCAN+rVV10 is usually too narrow, so it needn't be nearer the real one than the gap without."], "values": {"formation_energy_eV_per_atom": -0.309, "energy_above_hull_meV_per_atom": 137, "cohesive_energy_eV_per_atom": 3.83, "band_gap_eV": 2.94, "gap_is_direct": true, "least_direct_gap_eV": 2.94, "density_g_per_cm3": 2.83, "volume_Å3_per_atom": 13.02, "magnetic_order": "none", "formation_energy_with_spin_orbit_eV_per_atom": -0.299, "band_gap_with_spin_orbit_eV": 2.2, "least_direct_gap_with_spin_orbit_eV": 2.2, "covalent_groups_of_non_metals_per_formula_unit": {"C3H8N": 2}, "dimensions_of_bonding": 2, "is_polar": false, "nearest_neighbours_Å": {"N–H": 1.03, "H–C": 1.08, "H–Br": 2.29, "Pb–Br": 2.99}, "neighbours": {"N": "3 H (2 at 1.03 and 1 at 1.04 Å) and 1 C at 1.47 Å", "H1, H2 and H3": "1 N at 1.03 to 1.04 Å, facing 1 Br at 2.29 to 2.42 Å (N–H···Br 149 to 172°)", "H4, H5, H6, H7 and H8": "1 C at 1.08 Å", "Pb": "6 Br (2 at 2.99, 2 at 3.00 and 2 at 3.01 Å) [PbBr₆ octahedron]", "C1": "1 H at 1.08 Å, 1 N at 1.47 Å and 2 C at 1.49 Å", "C2 and C3": "2 H at 1.08 Å (115° apart) and 2 C at 1.49 to 1.51 Å (C–C–C 60°)", "Br1": "1 H at 2.42 Å (bonded to another atom) and 2 Pb at 2.99 and 3.00 Å (Pb–Br–Pb 144°)", "Br2": "2 H at 2.29 and 2.35 Å (bonded to other atoms) and 1 Pb at 3.01 Å"}, "lowest_mixture_of_other_formulas": [{"formula": "NH4Br", "space_group": "P-43m", "share_of_atoms": 0.414, "formation_energy_eV_per_atom": -0.6, "structure_is_from": "the Materials Project"}, {"formula": "CH4", "space_group": "I-43m", "share_of_atoms": 0.345, "formation_energy_eV_per_atom": -0.258, "structure_is_from": "the Materials Project"}, {"formula": "C", "share_of_atoms": 0.138}, {"formula": "PbBr2", "space_group": "Pnma", "share_of_atoms": 0.103, "formation_energy_eV_per_atom": -1.055, "structure_is_from": "the Materials Project"}], "energy_above_that_mixture_meV_per_atom": 137}, "measured": ["Measured at 173 K: a = 12.400 Å, b = 7.841 Å, c = 8.385 Å and β = 108.18° (Billing and Lemmerer, CrystEngComm, 2009; COD 7200630). The relaxed volume is 2.5% smaller. In the measured cell, the relaxed fractional coordinates put every atom but H within 0.18 Å of its measured place, and every H within 0.53 Å. A measured place of H is often rough, above all where it was found with X-rays, which hardly see H and put it too near the atom that it is bonded to.", "Measured: volume 13.35 Å³/atom (173 K, diffraction)."], "structure": {"cell": {"a": 12.069, "b": 7.738, "c": 8.389, "beta": 105.53}, "sites": [["N", "4e", 0.2146, 0.0053, 0.6688], ["H", "4e", 0.1426, 0.5479, 0.0897], ["H", "4e", 0.2023, 0.4792, 0.2853], ["H", "4e", 0.2245, 0.1288, 0.6259], ["H", "4e", 0.3055, 0.732, 0.2195], ["H", "4e", 0.3503, 0.0245, 0.4593], ["H", "4e", 0.4185, 0.6864, 0.0113], ["H", "4e", 0.4297, 0.1235, 0.7529], ["H", "4e", 0.5022, 0.5836, 0.3087], ["Pb", "2a", 0, 0, 0], ["C", "4e", 0.3164, 0.6021, 0.1785], ["C", "4e", 0.3817, 0.5731, 0.0531], ["C", "4e", 0.4305, 0.5143, 0.2295], ["Br", "4e", 0.0513, 0.6837, 0.827], ["Br", "4e", 0.2512, 0.0879, 0.0683]], "relaxed_in": "r²SCAN+rVV10", "before_relaxation": {"source": "a measured one from the Crystallography Open Database", "space_group": "P2_1/c", "cell": {"a": 12.4, "b": 7.841, "c": 8.385, "beta": 108.18}, "sites": [["N", "4e", 0.2163, 0.008, 0.6758], ["H", "4e", 0.1643, 0.507, 0.0728], ["H", "4e", 0.186, 0.5258, 0.2566], ["H", "4e", 0.2358, 0.1201, 0.6906], ["H", "4e", 0.3173, 0.7168, 0.2232], ["H", "4e", 0.3497, 0.0335, 0.4838], ["H", "4e", 0.4163, 0.6538, 0.0276], ["H", "4e", 0.4288, 0.1172, 0.7725], ["H", "4e", 0.4955, 0.5702, 0.3163], ["Pb", "2a", 0, 0, 0], ["C", "4e", 0.3184, 0.5951, 0.188], ["C", "4e", 0.3803, 0.5573, 0.0678], ["C", "4e", 0.4291, 0.5057, 0.2456], ["Br", "4e", 0.0468, 0.6878, 0.8268], ["Br", "4e", 0.2477, 0.0824, 0.0827]]}}, "notes_on_the_results": {"notes": ["DFT reaches this structure both by itself and after a learned potential has taken the relaxation's first steps. No distortion of lower symmetry was looked for, except any that an order of spins or orbitals brings, so the crystal may be unstable against one.", "Through its 6 Br, Pb shares corners with 4 Pb (Pb–Br–Pb 144°). That count leaves out N and C.", "The strongest bonds, judged by their lengths, form layers and separate C₃H₈N groups, and the shortest contact between those is H–Br at 2.29 Å. Between atoms other than H it is N–Br at 3.32 Å.", "The relaxed crystal is itself among the listed phases, and the Materials Project or the COD lists a sample in its space group.", "No moments survive from a start with parallel spins.", "The band gap is direct, at the zone-boundary point k = (0.5, 0, 0). Here k is in the reciprocal axes of the conventional cell."]}, "run_times": {"relaxation_and_ground_state": ["The learned potential PET-MAD, first guess at the structure, which DFT may not use (58 atoms): 17 s on 4 vCPUs (Intel Xeon).", "Our DFT code, r²SCAN+rVV10 single point, 3 runs (58 atoms, 12 k-points): from 11 s to 13 s (spin-polarised) on 16 vCPUs (AMD EPYC), summing to 36 s.", "Our DFT code, r²SCAN+rVV10 relaxation, 5 runs (58 atoms): from 13 s (12 k-points, 3 steps) to 35 s (12 k-points, 13 steps) on 16 vCPUs (AMD EPYC), summing to 2.0 min.", "Our DFT code, r²SCAN+rVV10 single point with band energies, 2 runs (58 atoms, 12 k-points): 12 s (bands at 18 k-points) and 18 s (bands at 59 k-points) on 16 vCPUs (AMD EPYC).", "Our DFT code, r²SCAN+rVV10+SOC single point with band energies, 2 runs (58 atoms, 12 k-points): 28 s (bands at 11 k-points) and 41 s (with a search for the band edges over many further k-points) on 16 vCPUs (AMD EPYC).", "Together these used 70 vCPU-minutes."]}}